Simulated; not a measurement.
{"formula": "SrAu4Zn2Al", "space_group": "R-3m", "property": "relaxed structure and formation energy", "method": {"name": "r²SCAN", "program": "our DFT code", "known_error": "On alloys and other crystals with few anions or none in our tests, it missed measured formation enthalpies by 0.05 eV per atom and volumes by 1.5% on average. Its competing phases and elements may have used any of our builds. Put on one zero, their energies agreed within 0.13 meV per atom in nine of ten, but about one magnetic run in fifty ended in another state."}, "notes": ["A learned potential took the relaxation's first steps, and DFT finished it. No distortion of lower symmetry was looked for, except any that an order of spins or orbitals brings, so the crystal may be unstable against one.", "The values with spin–orbit coupling rest on a further run, with no atom moved. All the others leave it out. In our tests on six compounds, our DFT code and VASP differed by 0.01 eV per atom on average in the coupling's effect on the formation energy.", "The hull is built from a list of measured and predicted phases of these elements, in the same method. Most of those were relaxed by a learned potential and then loosely by DFT, which in a few left the potential's cell as it was.", "In our tests the cohesive energies of 22 transition metals missed by 0.4 eV per atom on average, and a compound carries its elements' errors in proportion.", "The states at the Fermi level are averaged over about 0.1 eV.", "A label such as Au1 counts that element's sites, in the structure's order.", "The formation energy is relative to fcc Sr (ferromagnetic in r²SCAN, unlike the real metal; the moments lower that metal by about 8 meV per Sr atom), fcc Au, hcp Zn and fcc Al.", "Our list of phases has no other structure of this formula, so none was compared."], "structure": {"cell": {"a": 4.421, "c": 27.826}, "sites": [["Sr", "3a", 0, 0, 0], ["Au", "6c", 0, 0, 0.1373], ["Au", "6c", 0, 0, 0.4061], ["Zn", "6c", 0, 0, 0.243], ["Al", "3b", 0, 0, 0.5]], "relaxed_in": "r²SCAN", "before_relaxation": {"source": "a calculated one from the Alexandria database", "space_group": "R-3m", "cell": {"a": 4.504, "c": 27.473}, "sites": [["Sr", "3a", 0, 0, 0], ["Au", "6c", 0, 0, 0.136], ["Au", "6c", 0, 0, 0.4044], ["Zn", "6c", 0, 0, 0.2439], ["Al", "3b", 0, 0, 0.5]]}}, "values": {"formation_energy_eV_per_atom": -0.439, "energy_above_hull_meV_per_atom": 92, "cohesive_energy_eV_per_atom": 3.19, "band_gap_eV": 0.0, "states_at_fermi_level_per_eV_per_atom": 0.35, "unenhanced_sommerfeld_coefficient_mJ_per_K2_per_mol_of_atoms": 0.82, "density_g_per_cm3": 10.93, "volume_Å3_per_atom": 19.63, "magnetic_order": "none", "formation_energy_with_spin_orbit_eV_per_atom": -0.45, "band_gap_with_spin_orbit_eV": 0.0, "states_at_fermi_level_with_spin_orbit_per_eV_per_atom": 0.34, "dimensions_of_bonding": 3, "is_polar": false, "nearest_neighbours_Å": {"Au–Zn": 2.6, "Au–Al": 2.61, "Sr–Au": 3.26}, "neighbours": {"Sr": "6 Au at 3.26 Å and 6 Zn at 3.58 Å", "Au1": "3 Al at 2.68 Å, 4 Zn (3 at 2.87 and 1 at 2.94 Å) and 6 Au (3 at 3.03 and 3 at 3.12 Å)", "Au2": "3 Zn at 2.60 Å, 1 Al at 2.61 Å, 3 Au at 3.12 Å and 3 Sr at 3.26 Å", "Zn": "7 Au (3 at 2.60, 3 at 2.87 and 1 at 2.94 Å), 3 Al at 3.32 Å and 3 Sr at 3.58 Å", "Al": "8 Au (2 at 2.61 and 6 at 2.68 Å) [cube]"}, "lowest_mixture_of_other_formulas": [{"formula": "Sr2Au6Zn3", "space_group": "R-3c", "share_of_atoms": 0.458, "formation_energy_eV_per_atom": -0.593, "structure_is_from": "the Materials Project"}, {"formula": "Au2Zn2Al", "space_group": "P2_1/m", "share_of_atoms": 0.312, "formation_energy_eV_per_atom": -0.313, "structure_is_from": "our own calculations"}, {"formula": "Sr2Au6Al3", "space_group": "R-3c", "share_of_atoms": 0.229, "formation_energy_eV_per_atom": -0.702, "structure_is_by_analogy": true}], "energy_above_that_mixture_meV_per_atom": 92}, "notes_on_the_results": {"notes": ["No lower state came from starting with parallel spins."]}, "run_times": {"relaxation_and_ground_state": ["The learned potential PET-MAD, first guess at the structure, which DFT may not use (8 atoms): 12 s on 4 vCPUs (AMD EPYC).", "Our DFT code, r²SCAN single point, 5 runs (8 atoms): from 8 s (50 k-points, spin-polarised) to 33 s (722 k-points) on 4 vCPUs (Intel Xeon), summing to 94 s.", "Our DFT code, r²SCAN relaxation (8 atoms, 338 k-points, 4 steps): 6 s on 16 vCPUs (AMD EPYC).", "Our DFT code, r²SCAN single point with band energies (8 atoms, 338 k-points, bands at 156 k-points): 9 s on 16 vCPUs (AMD EPYC).", "Our DFT code, r²SCAN single point with density of states (8 atoms, 196 k-points, 1,568-point k-mesh for the density of states): 13 s on 16 vCPUs (Intel Xeon).", "Our DFT code, r²SCAN+SOC single point with density of states (8 atoms, 196 k-points, 1,568-point k-mesh for the density of states): 20 s on 16 vCPUs (AMD EPYC).", "Together these used 20 vCPU-minutes."]}}